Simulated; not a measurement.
{"formula": "NaCuMnCl5", "space_group": "C2/c", "property": "magnetic ground state among collinear orders", "method": {"name": "r²SCAN+U+rVV10 (U = 1.7 eV on Mn)", "program": "dft", "known_error": "On oxides and halides with a U in our tests, it told rightly whether a magnet has a net moment or is an antiferromagnet in 158 of 184, missed measured ordered moments by 0.3 μB on average, and gave an order to 10 of 11 that really have none. Its competing phases and elements may have used any of our builds. Put on one zero, their energies agreed within 0.13 meV per atom in nine of ten, but about one magnetic run in fifty ended in another state."}, "notes": ["The moments are spins alone, and a site's is that within a sphere whose radius is about 0.4 of its atom's shortest bond.", "A label such as Cl2 counts that element's sites, in the structure's order.", "r²SCAN binds monovalent Cu in halides too weakly against divalent Cu and the metal, by 0.3 to 0.5 eV for each Cu atom in our tests against measurement. So it makes the real CuCl, CuBr and CuI unstable, and halides with less Cu too stable."], "caution": "Some of these results are doubtful; see the notes after them.", "structure": {"cell": {"a": 7.928, "b": 10.364, "c": 9.92, "beta": 102.49}, "sites": [["Na", "4c", 0.25, 0.25, 0], ["Cu", "4e", 0, 0.103, 0.25], ["Mn", "4e", 0, 0.4369, 0.25], ["Cl", "4e", 0, 0.6605, 0.25], ["Cl", "8f", 0.0551, 0.2564, 0.4159], ["Cl", "8f", 0.2107, 0.0396, 0.8332]], "relaxed_in": "r²SCAN+U+rVV10 (U = 1.7 eV on Mn)", "starting_structure": "a calculated one from the Alexandria database"}, "values": {"magnetic_order": "antiferromagnetic", "kind_of_order_is_decided_in_this_method": true, "net_moment_μB_per_formula_unit": 0.0, "site_moments_μB": {"Cu": [0.53, -0.53], "Mn": [4.29, -4.29], "Cl2": [0.08, -0.08], "Cl3": [0.05, -0.05]}, "list_of_orders": [{"order": "the ground state's order (spins opposed in all of the Mn–Mn pairs at 5.13 Å and all at 6.52 Å)", "energy_meV_per_magnetic_atom": -2.0}, {"order": "spins opposed in half of the Mn–Mn pairs at 5.13 Å and all at 6.52 Å", "energy_meV_per_magnetic_atom": -1.5}, {"order": "spins opposed in none of the Mn–Mn pairs at 5.13 Å and all at 6.52 Å", "energy_meV_per_magnetic_atom": -0.8}, {"order": "parallel spins on Mn with Cu opposed", "energy_meV_per_magnetic_atom": 0}]}, "ground_state": {"method": "r²SCAN+U+rVV10", "program": "dft", "energy_above_hull_meV_per_atom": 149}, "notes_on_the_results": {"notes": ["By their coarse meshes of k-points, the list's energies can be several meV off.", "The crystal's relaxation moved far from the starting structure.", "Spins are parallel out to 3.46 Å, and opposed in all of the Cu–Mn pairs at 4.32 Å and in all of the Mn–Mn pairs at 5.13 Å. The spins form alternating (1 0 −1) layers, 3.4 Å apart.", "This is the lowest state found from 11 collinear starts. The list's distances and energies, per Cu or Mn atom, are from rougher runs with fewer k-points, on the structure relaxed from parallel spins. With the full k-points, and relaxed only where that promised a gain, this state lies 2.2 meV per Cu or Mn atom below the state whose large Mn spins are parallel. Relaxing this order promised next to no gain, so its structure is the one to which the parallel start relaxed. The list leaves out further states, from +0.4 up.", "The crystal has moments on Cu, which has no U, and in our tests on such compounds the gap in r²SCAN+U+rVV10 was typically a third of HSE06's."]}}